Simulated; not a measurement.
{"formula": "Fe2O(BO3)", "space_group": "P2_1/c", "property": "relaxed structure and formation energy", "method": {"name": "r²SCAN+U (U = 2.5 eV on Fe)", "program": "dft", "known_error": "On oxides and halides with a U in our tests, it missed measured formation enthalpies by 0.03 eV per atom and volumes by 1% on average. Its competing phases and elements may have used any of our builds. Put on one zero, their energies agreed within 0.13 meV per atom in nine of ten, but about one magnetic run in fifty ended in another state."}, "notes": ["A learned potential took the relaxation's first steps, and DFT finished it. No distortion of lower symmetry was looked for, except any that an order of spins or orbitals brings, so the crystal may be unstable against one.", "The hull is built from a list of measured and predicted phases of these elements, in the same method. Most of those were relaxed by a learned potential and then loosely by DFT, which in a few left the potential's cell as it was.", "The energies of the metals with a U, and of O₂, F₂ and Cl₂, each have a shift that is fitted to measured formation enthalpies.", "A label such as Fe1 counts that element's sites, in the structure's order.", "The formation energy is relative to Fe's fitted energy, α-rhombohedral B and O₂'s fitted energy.", "Its gap is called direct or indirect in the zone of the magnetic cell, which is twice as large as the crystal's primitive cell and folds its bands.", "In our tests on oxides, the gap in r²SCAN with a U missed measured ones by 0.5 eV on average, and was about as often too wide as too narrow.", "r²SCAN+U can choose the wrong magnetic order, or give one to a crystal that really has none.", "With a U, an order of the d orbitals can distort a crystal far more than it really does."], "caution": "Some of these results are doubtful; see the notes after them.", "values": {"formation_energy_eV_per_atom": -1.993, "energy_above_hull_meV_per_atom": 25, "band_gap_eV": 0.94, "gap_is_direct": false, "least_direct_gap_eV": 0.96, "density_g_per_cm3": 4.44, "volume_Å3_per_atom": 9.96, "magnetic_order": "antiferromagnetic", "kind_of_order_is_decided_in_this_method": true, "net_moment_μB_per_formula_unit": 0.0, "dimensions_of_bonding": 3, "is_polar": false, "nearest_neighbours_Å": {"B–O": 1.35, "Fe–O": 1.98}, "neighbours": {"Fe1": "6 O at 1.99 to 2.26 Å [FeO₆ octahedron, uneven bonds, angles 79 to 100°]", "Fe2": "6 O at 1.98 to 2.16 Å [FeO₆ octahedron, angles 81 to 104°]", "B": "3 O (1 at 1.35, 1 at 1.39 and 1 at 1.40 Å)", "O1": "4 Fe at 1.98 to 2.11 Å", "O2 and O4": "1 B at 1.39 to 1.40 Å and 3 Fe at 2.05 to 2.26 Å", "O3": "1 B at 1.35 Å and 2 Fe at 1.99 and 2.09 Å"}, "shortest_distances_of_other_pairs_Å": {"Fe–Fe": 2.96}, "lowest_mixture_of_other_formulas": [{"formula": "Fe3O2(BO3)", "space_group": "Pbam", "share_of_atoms": 0.643, "formation_energy_eV_per_atom": -1.913, "structure_is_from": "the Materials Project"}, {"formula": "FeBO3", "space_group": "R-3c", "share_of_atoms": 0.357, "formation_energy_eV_per_atom": -2.195, "structure_is_from": "the Materials Project"}], "energy_above_that_mixture_meV_per_atom": 21}, "measured": ["The measured magnetic order is ferrimagnetic, at low temperature (quoted by Kazak et al., arXiv:1504.05870, 2015).", "The measured Curie temperature is 155 K (quoted by Kazak et al., arXiv:1504.05870, 2015).", "A real order can be non-collinear, or repeat over a longer distance than any of the few arrangements that are calculated.", "Measured: volume 9.83 Å³/atom (diffraction)."], "structure": {"cell": {"a": 3.13, "b": 9.356, "c": 10.026, "beta": 108.17}, "sites": [["Fe", "4e", 0.0502, 0.1027, 0.3118], ["Fe", "4e", 0.3216, 0.6177, 0.5659], ["B", "4e", 0.36, 0.1672, 0.6297], ["O", "4e", 0.1341, 0.5041, 0.3869], ["O", "4e", 0.2413, 0.2432, 0.5041], ["O", "4e", 0.3695, 0.0233, 0.6294], ["O", "4e", 0.4715, 0.2414, 0.7568]], "relaxed_in": "r²SCAN+U (U = 2.5 eV on Fe)", "before_relaxation": {"source": "a calculated one from the Materials Project", "space_group": "Pnma", "cell": {"a": 9.485, "b": 3.174, "c": 9.577}, "sites": [["Fe", "4c", 0.1016, 0.25, 0.1854], ["Fe", "4c", 0.1184, 0.25, 0.5665], ["B", "4c", 0.1681, 0.25, 0.8704], ["O", "4c", 0.0056, 0.25, 0.3868], ["O", "4c", 0.0257, 0.25, 0.8723], ["O", "4c", 0.242, 0.25, 0.7437], ["O", "4c", 0.2441, 0.25, 0.9976]]}}, "notes_on_the_results": {"notes": ["The crystal's relaxation began in space group Pnma with 28 atoms in the primitive cell, and didn't keep that symmetry.", "Through its 6 O, Fe1 shares edges with 4 Fe, and corners with 3 Fe (Fe–O–Fe 116 to 122°) and 5 B. Through its 6 O, Fe2 shares edges with 6 Fe, and corners with 3 Fe (Fe–O–Fe 116 to 122°) and 3 B. Through its 3 O, B shares corners with 8 Fe.", "The crystal lies 25 meV per atom above another structure of this formula, one from the Materials Project in space group P2_1/c too but with its atoms arranged differently. That structure has a formation energy of −2.018 eV per atom and 9.9 Å³ per atom, and is listed with 56 atoms in its primitive cell. On its own mesh of k-points, that structure's gap is 1.2 eV in r²SCAN+U (a full calculation may find another magnetic order, and a gap that differs by about 1 eV).", "In rougher runs, whose k-points may differ, another magnetic order lies only 1.4 meV per Fe above the one that is given, and has a gap in r²SCAN+U that is about 0.6 eV narrower.", "Occupations of the d shells' natural orbitals, out of 1 for each spin, with U = 2.5 eV on Fe: Fe1, majority 1.00 × 3, 0.99 × 2 and minority 0.96, 0.12, 0.08, 0.04, 0.03; Fe2, majority 1.00 × 3, 0.99 × 2 and minority 0.28, 0.26, 0.09, 0.08, 0.07.", "The electrons with a U may settle in several states, and this is the lowest that a search found in this cell. The orbitals with a U have less symmetry than the starting structure, and the atoms were free to follow."]}, "run_times": {"relaxation_and_ground_state": ["The learned potential PET-OMat, first guess at the structure, which DFT may not use (28 atoms): 8 s on 4 vCPUs (Intel Xeon).", "r²SCAN+U single point, 6 runs (28 atoms): from 22 s (84 k-points, light settings) to 4.7 min (32 k-points, spin-polarised) on 4 vCPUs (AMD EPYC), summing to 8.8 min.", "r²SCAN+U single point, 68 runs (spin-polarised): from 11 s (28 atoms, 84 k-points, light settings) to 2.8 min (56 atoms, 72 k-points) on 16 vCPUs, summing to 41 min.", "r²SCAN+U search for the lowest filling of the orbitals, 2 runs (28 atoms, 12 k-points, spin-polarised, light settings): 3.3 to 8.5 min each on 4 vCPUs (AMD EPYC).", "r²SCAN+U search for the lowest filling of the orbitals (56 atoms, 6 k-points, spin-polarised, light settings): 3.2 min on 16 vCPUs (AMD EPYC).", "r²SCAN+U relaxation, 9 runs (spin-polarised): from 26 s (28 atoms, 81 k-points, 7 steps) to 5.7 min (56 atoms, 45 k-points, 11 steps) on 16 vCPUs (AMD EPYC), summing to 23 min.", "r²SCAN+U single point with band energies, 2 runs (56 atoms, 72 k-points, spin-polarised): 79 s (bands at 44 k-points) and 1.9 min (bands at 67 k-points) on 16 vCPUs (AMD EPYC).", "Together these used 20 vCPU-hours."]}}